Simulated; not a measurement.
{"formula": "BaAg2SnS4", "space_group": "I222", "property": "second-order optical susceptibility", "method": {"name": "r²SCAN perturbation theory to third order, for the electrons at low frequency with the ions held", "program": "The DFT code, with our own scripts for the figures over directions", "known_error": "In our tests on CdTe, ZnGeP₂, GaAs and ZnO, whose gaps in r²SCAN are under 1.5 eV, the largest entries were 1.2, 1.2, 1.35 and 3.2 times those measured with infrared light (ZnO's by Zu et al., arXiv:2304.14532), and a smaller entry was far rougher."}, "notes": ["The response has local fields but no excitons, and keeps r²SCAN's own gap, which is about 0.8 eV on its k-mesh, though a mesh can miss the band edges.", "d is half of χ⁽²⁾, in Voigt's notation with x, y and z along a, b and c. Symmetry, and Kleinman's at low frequency, gives the entries that aren't listed, and all change sign in the inverted crystal.", "A powder's d is Kurtz and Perry's root mean square over orientations, which ignores phase matching. The largest d is a size, without its sign.", "The values leave out spin–orbit coupling.", "The remaining notes are on the crystal's structure and ground state.", "r²SCAN puts Cu's and Ag's filled d levels too high, so such a compound's gap is typically 0.6 to 1.1 eV too narrow, and can close."], "values": {"powder_d_pm_per_V": 7.38, "largest_d_with_pump_and_harmonic_polarised_alike_pm_per_V": 10.1, "light_polarised_for_that_d": "at θ = 55° from z and φ = 45° from x", "d_pm_per_V": {"d14": -8.73}, "refractive_indices_for_light_polarised": {"along a": 2.54, "along b": 2.459, "along c": 2.319}, "miller_ratio_pm_per_V": 0.061}, "structure": {"cell": {"a": 6.862, "b": 7.232, "c": 8.188}, "sites": [["Ag", "4i", 0, 0, 0.3134], ["Ba", "2b", 0.5, 0, 0], ["Sn", "2d", 0, 0.5, 0], ["S", "8k", 0.2031, 0.3088, 0.1701]], "relaxed_in": "r²SCAN", "starting_structure": "a measured one from the Crystallography Open Database"}, "ground_state": {"method": "r²SCAN", "program": "dft", "energy_above_hull_meV_per_atom": 0, "magnetic_order": "none"}, "notes_on_the_results": {"notes": ["Miller's ratio is the powder's d over the cube of the mean linear susceptibility. The run bounds its own numerical error at 0.02 pm/V in an entry of d."]}, "run_times": {"this_property": ["r²SCAN DFPT Raman tensors and χ⁽²⁾ with their ground state (8 atoms, 4×4×4 k-mesh, 6×6×6 k-mesh for the density and further k-points of its own for the field's response): 2.6 min on 16 vCPUs (AMD EPYC)."]}}